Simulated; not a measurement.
{"formula": "Ca3NbN3", "space_group": "Cmcm", "property": "band gap under pressure", "method": {"name": "r²SCAN, from cells of slightly less and more volume with the shape and atoms relaxed, at 0 K", "program": "dft", "known_error": "In our tests of r²SCAN on nine mostly stiff crystals without moments, the gap's dE/d ln V was on average 1.0 eV from the measured one and its dE/dP 7 meV per GPa, though a soft crystal's error per GPa can be many times that."}, "caution": "Some of these results are doubtful; see the notes after them.", "structure": {"cell": {"a": 8.756, "b": 10.628, "c": 5.134}, "sites": [["Ca", "4c", 0, 0.107, 0.25], ["Ca", "8g", 0.2201, 0.3885, 0.25], ["Nb", "4c", 0, 0.6915, 0.25], ["N", "4c", 0, 0.8739, 0.25], ["N", "8g", 0.2033, 0.6175, 0.25]], "relaxed_in": "r²SCAN", "starting_structure": "a calculated one from the Open Quantum Materials Database"}, "values": {"gap_slope_with_pressure_meV_per_GPa": -17.9, "gap_slope_with_log_volume_eV": 1.52, "least_direct_gap_slope_with_log_volume_eV": -0.05, "hydrostatic_bulk_modulus_GPa": 84.7}, "ground_state": {"method": "r²SCAN", "program": "dft", "energy_above_hull_meV_per_atom": 5, "band_gap_eV": 0.9, "magnetic_order": "none"}, "notes_on_the_results": {"notes": ["With 2% less and more volume (steps of 0.02 in ln V), and the shape and atoms relaxed, the pressure changes by +1.76 and −1.63 GPa, which is a bulk modulus of 84.7 GPa. Each 1% of volume changes a by 0.16%, b by 0.47% and c by 0.38%.", "The r²SCAN gap changes by −32 meV when squeezed and by +29 meV when stretched, so dE/d ln V is 1.52 eV and dE/dP is −17.9 meV per GPa.", "The least direct gap changes by 0 meV when squeezed and by −2 meV when stretched, so its dE/d ln V is −0.05 eV and its dE/dP is 0.6 meV per GPa. The two sides differ, so that slope is rough.", "A slope of under 1 eV in the volume is within the method's error, so even its sign is unsure.", "The remaining notes are on the crystal's structure and ground state.", "At its size, the gap in r²SCAN is typically 20 to 40% too narrow, by our tests, and can be under half the real one."]}, "run_times": {"this_property": ["r²SCAN relaxation in a fixed cell, 6 runs (14 atoms, 180 k-points): from 11 s (3 steps) to 16 s (5 steps) on 16 vCPUs (AMD EPYC), summing to 80 s.", "r²SCAN single point with band energies, 2 runs (14 atoms, 90 k-points, bands at 50 k-points): 22 s each on 4 vCPUs (AMD EPYC).", "r²SCAN single point with band energies (14 atoms, 90 k-points, bands at 50 k-points): 11 s on 16 vCPUs (AMD EPYC).", "Together these used 27 vCPU-minutes."]}}